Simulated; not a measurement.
{"formula": "SrV6O11", "space_group": "P6_3/mmc", "property": "relaxed structure and formation energy", "method": {"name": "r²SCAN", "program": "dft", "known_error": "On oxides and halides in our tests, it missed measured formation enthalpies by 0.07 eV per atom and volumes by 1% on average. Its competing phases and elements may have used one too. Put on one zero, their energies agreed within 0.13 meV per atom in nine of ten, but about one magnetic run in fifty ended in another state."}, "notes": ["A learned potential took the relaxation's first steps, and DFT finished it. No distortion of lower symmetry was looked for, except any that an order of spins or orbitals brings, so the crystal may be unstable against one.", "The hull is built from a list of measured and predicted phases of these elements, in the same method. Most of those were relaxed by a learned potential and then loosely by DFT, which in a few left the potential's cell as it was.", "In our tests the cohesive energies of 22 transition metals missed by 0.4 eV per atom on average, and a compound carries its elements' errors in proportion.", "The states at the Fermi level are averaged over about 0.1 eV.", "A label such as V1 counts that element's sites, in the structure's order.", "The formation energy is relative to fcc Sr (ferromagnetic in r²SCAN, unlike the real metal; the moments lower it by about 8 meV per atom), bcc V and O₂ molecules.", "The relaxed crystal is itself among the listed phases, one from the Materials Project.", "Without a U, r²SCAN can turn an insulating oxide or halide with moments into a metal.", "r²SCAN can give a metal moments that are too large, or that the real one lacks, and can choose the wrong order."], "caution": "Some of these results are doubtful; see the notes after them.", "values": {"formation_energy_eV_per_atom": -2.779, "energy_above_hull_meV_per_atom": 0, "cohesive_energy_eV_per_atom": 6.17, "band_gap_eV": 0.0, "states_at_fermi_level_per_eV_per_atom": 0.4, "unenhanced_sommerfeld_coefficient_mJ_per_K2_per_mol_of_atoms": 0.94, "density_g_per_cm3": 5.0, "volume_Å3_per_atom": 10.51, "magnetic_order": "ferromagnetic", "kind_of_order_is_decided_in_this_method": true, "net_moment_μB_per_formula_unit": 10.0, "dimensions_of_bonding": 3, "is_polar": false, "nearest_neighbours_Å": {"V–O": 1.83, "Sr–O": 2.73}, "neighbours": {"Sr": "12 O (6 at 2.73 and 6 at 2.90 Å) [SrO₁₂ anticuboctahedron]", "V1": "5 O (3 at 1.83 and 2 at 2.14 Å) [VO₅ trigonal bipyramid]", "V2 and V3": "6 O at 1.93 to 2.02 Å [VO₆ octahedron, angles 81 to 101°]", "O1": "4 V (3 at 2.02 and 1 at 2.14 Å)", "O2": "3 V (1 at 1.83 and 2 at 2.02 Å) and 2 Sr at 2.90 Å", "O3": "3 V (1 at 1.93 and 2 at 1.95 Å) and 1 Sr at 2.73 Å"}, "shortest_distances_of_other_pairs_Å": {"V–V": 2.68, "Sr–V": 3.34}, "lowest_mixture_of_other_formulas": [{"formula": "V2O3", "space_group": "C2/c", "share_of_atoms": 0.463, "formation_energy_eV_per_atom": -2.653, "structure_is_from": "the Materials Project"}, {"formula": "V3O5", "space_group": "C2/c", "share_of_atoms": 0.296, "formation_energy_eV_per_atom": -2.672, "structure_is_from": "the Materials Project"}, {"formula": "Sr3V2O8", "space_group": "R-3m", "share_of_atoms": 0.241, "formation_energy_eV_per_atom": -3.125, "structure_is_from": "the Materials Project"}], "energy_above_that_mixture_meV_per_atom": -6}, "measured": ["Measured at 295 K, in space group P6_3mc: a = 5.770 Å and c = 13.078 Å (Hata et al., Acta Crystallographica C, 2010; COD 2017880). The relaxed volume is 0.3% larger. The relaxed crystal is more symmetric than the measured one: its cell's shape differs by strains of up to 0.3%, and its atoms are displaced by up to 0.08 Å.", "Measured: volume 10.70 Å³/atom (diffraction)."], "structure": {"cell": {"a": 5.785, "c": 13.054}, "sites": [["Sr", "2c", "1/3", "2/3", 0.25], ["V", "2d", "1/3", "2/3", 0.75], ["V", "4e", 0, 0, 0.1474], ["V", "6g", 0.5, 0, 0], ["O", "4f", "1/3", "2/3", 0.5864], ["O", "6h", 0.8495, 0.699, 0.25], ["O", "12k", 0.1721, 0.3442, 0.0811]], "relaxed_in": "r²SCAN", "before_relaxation": {"source": "a calculated one from the Materials Project", "space_group": "P6_3/mmc", "cell": {"a": 5.911, "c": 13.413}, "sites": [["Sr", "2c", "1/3", "2/3", 0.25], ["V", "2d", "1/3", "2/3", 0.75], ["V", "4e", 0, 0, 0.1458], ["V", "6g", 0.5, 0, 0], ["O", "4f", "1/3", "2/3", 0.5847], ["O", "6h", 0.8518, 0.7036, 0.25], ["O", "12k", 0.1758, 0.3516, 0.0793]]}}, "notes_on_the_results": {"notes": ["In r²SCAN+U the crystal comes out ferrimagnetic instead.", "Learned potentials relaxed some other structures of this formula and put them higher, and DFT didn't calculate them, so one may still be lower.", "The V ions lie on a symmetry axis and, by a rough count from the net moment, may have their d level partly filled, and no run started from a Jahn–Teller distortion that alternates from ion to ion. So r²SCAN could have missed a gap that needs such a distortion, or an order of the orbitals or charges."]}, "run_times": {"relaxation_and_ground_state": ["The learned potential PET-OMat, first guess at the structure, which DFT may not use (36 atoms): 11 s on 4 vCPUs (AMD EPYC).", "r²SCAN single point, 2 runs (36 atoms): 18 s (108 k-points, light settings) and 42 s (32 k-points, spin-polarised) on 4 vCPUs (AMD EPYC).", "r²SCAN single point, 13 runs (spin-polarised): from 11 s (36 atoms, 108 k-points, light settings) to 91 s (72 atoms, 54 k-points, light settings) on 16 vCPUs (AMD EPYC), summing to 7.3 min.", "r²SCAN relaxation, 3 runs (spin-polarised): from 36 s (36 atoms, 147 k-points, 7 steps) to 11 min (72 atoms, 60 k-points, 20 steps) on 16 vCPUs (AMD EPYC), summing to 15 min.", "r²SCAN single point, 2 runs (spin-polarised, light settings): 35 s (36 atoms, 108 k-points) and 13 min (72 atoms, 72 k-points) on 16 vCPUs (AMD EPYC).", "r²SCAN single point with band energies, 2 runs (36 atoms, 324 k-points, spin-polarised): 30 s (bands at 3 k-points) and 56 s (bands at 71 k-points) on 16 vCPUs (AMD EPYC).", "Together these used 10 vCPU-hours."]}}